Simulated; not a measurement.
{"formula": "MnSe", "space_group": "P6_3/mmc", "property": "lattice thermal conductivity", "of": {"temperature_K": 300}, "method": {"name": "the phonons' Boltzmann equation with three-phonon, four-phonon and isotope scattering but none by spins, and wave-like tunnelling between branches, on forces from r²SCAN", "program": "The DFT code, phono3py 4.13 and FourPhonon 1.3, with our own scripts for the force constants", "known_error": "In our test of r²SCAN near 300 K on 44 crystals that are bonded in three dimensions, it lay typically 13% above single crystals' measured values and 50% above polycrystals', and one in ten was off by a factor of 2. None of those was a metal or a magnet, or held hydrogen."}, "notes": ["The conductivity is a mean over directions, for the perfect lattice as it is at 0 K, whether or not that survives to this temperature.", "The force constants were fitted to the forces in 84 randomly displaced supercells, with Born charges found by perturbation theory with PBEsol+U, on the crystal as relaxed in that, with a U of 3.9 eV on Mn.", "The forces are those of the antiferromagnetic state that was calculated, at 0 K. Heat that the spins carry is left out, and so is their scattering of phonons. That scattering would lower the lattice's part, above all where the spins are disordered. In our test at 300 K, MnF₂, MnO and MnTe, and NiO and Fe₂O₃ with a U, came out at 0.7 to 1.4 times their measured conductivities, but Cr₂O₃ at 3.4 times.", "The strongest bonds set the cubic forces' share, which says little of a loosely held atom.", "The carriers' medians are weighted by the heat that each mode carries, and that of the free path needn't be the product of the other two. These medians follow whichever modes still carry the heat, so more scattering can raise them.", "Branches are counted from the lowest at each wavevector.", "The phonons' mesh has 3,971 wavevectors, and a listed mode's share of the heat is that of all its equivalent wavevectors together. The modes nearest Γ also stand for the longer waves that the mesh misses, so their shares, and those of the lowest frequencies, depend on the mesh. The four-phonon rates are sampled at random, so the lifetime and share of a mode that is scattered mostly that way can be far off.", "Tunnelling between branches is in the conductivity, and is left out of the shares of the heat and of the medians.", "The heat capacity and the diffusivity too are the vibrations' alone.", "Wavevectors q are in the reciprocal axes of the conventional cell.", "The remaining notes are on the crystal's structure and ground state.", "A real form can lie above another if it is made at high pressure or temperature. DFT can also misrank two forms, as r²SCAN puts rutile above anatase, and hcp Co above bcc.", "The competing phase MnSe in space group F-43m has its ions in tetrahedra, and isn't the usual form, which is rock salt.", "r²SCAN can choose the wrong magnetic order, or give one to a crystal that really has none."], "caution": "The crystal's structure or ground state is in some doubt; see the notes after the results.", "values": {"conductivity_W_per_m_K": 2.7, "conductivity_by_axis_W_per_m_K": {"a": 2.5, "b": 2.5, "c": 3.2}, "isotopically_pure_conductivity_W_per_m_K": 2.8, "conductivity_in_100_nm_grains_W_per_m_K": 2.3, "conductivity_by_axis_within_one_100_nm_grain_W_per_m_K": {"a": 2.1, "b": 2.1, "c": 2.6}, "frequency_below_which_heat_is_carried_in_100_nm_grains_cm-1": {"50%": 91, "90%": 154}, "percent_of_heat_by_the_lowest_three_branches_in_100_nm_grains": 53, "lattice_thermal_diffusivity_mm2_per_s": 1.4, "isochoric_heat_capacity_MJ_per_m3_K": 2.02, "heat_carriers": {"median_free_path_nm": 7.0, "median_speed_km_per_s": 2.2, "median_lifetime_ps": 2.7, "percent_of_heat_capacity_that_carries_half_the_heat": 3.2}, "frequency_below_which_heat_is_carried_cm-1": {"50%": 79, "90%": 149}, "percent_of_heat_by_frequency_cm-1": {"0 to 20": 8, "20 to 40": 17, "40 to 60": 13, "60 to 80": 13, "80 to 100": 12, "100 to 120": 11, "120 to 140": 12, "140 to 160": 8, "160 to 180": 3, "over 180": 3}, "percent_of_heat_by_branch": {"1": 12, "2": 24, "3": 24, "4": 3, "5": 15, "6": 5, "7 to 12": 17}, "modes_that_carry_the_most_heat": [{"branch": 2, "at": "q = (1/19, 0, 1/11)", "equivalent_wavevectors": 12, "frequency_cm-1": 19, "speed_km_per_s": 2.6, "lifetime_ps": 67, "percent_of_heat": 4.5}, {"branch": 3, "at": "q = (0, 0, 1/11)", "equivalent_wavevectors": 2, "frequency_cm-1": 24, "speed_km_per_s": 4.9, "lifetime_ps": 84, "percent_of_heat": 3.8}, {"branch": 3, "at": "q = (1/19, 0, 0)", "equivalent_wavevectors": 6, "frequency_cm-1": 24, "speed_km_per_s": 4.5, "lifetime_ps": 31, "percent_of_heat": 3.5}, {"branch": 3, "at": "q = (1/19, 0, 1/11)", "equivalent_wavevectors": 12, "frequency_cm-1": 32, "speed_km_per_s": 4.4, "lifetime_ps": 10, "percent_of_heat": 1.9}, {"branch": 2, "at": "q = (1/19, 0, 0)", "equivalent_wavevectors": 6, "frequency_cm-1": 13, "speed_km_per_s": 2.3, "lifetime_ps": 50, "percent_of_heat": 1.6}, {"branch": 3, "at": "q = (1/19, 1/19, 0)", "equivalent_wavevectors": 6, "frequency_cm-1": 41, "speed_km_per_s": 4.3, "lifetime_ps": 14, "percent_of_heat": 1.1}, {"branch": 3, "at": "q = (0, 0, 2/11)", "equivalent_wavevectors": 2, "frequency_cm-1": 47, "speed_km_per_s": 4.8, "lifetime_ps": 33, "percent_of_heat": 1.0}, {"branch": 2, "at": "q = (1/19, 1/19, 2/11)", "equivalent_wavevectors": 12, "frequency_cm-1": 35, "speed_km_per_s": 2.4, "lifetime_ps": 23, "percent_of_heat": 1.0}], "heat_capacity_weighted_anharmonic_linewidth_percent_of_frequency": 3.6, "cubic_forces_at_classical_thermal_displacements_percent_of_harmonic": 21, "four_phonon_percent_of_heat_carrying_phonons_scattering": 16, "tunnelling_percent_of_conductivity": 8}, "structure": {"cell": {"a": 3.812, "c": 6.272}, "sites": [["Mn", "2a", 0, 0, 0], ["Se", "2c", "1/3", "2/3", 0.25]], "relaxed_in": "r²SCAN", "starting_structure": "a calculated one from the Materials Project"}, "ground_state": {"method": "r²SCAN", "program": "dft", "energy_above_hull_meV_per_atom": 14, "magnetic_order": "antiferromagnetic"}, "notes_on_the_results": {"notes": ["The conductivity would be 21% higher without four-phonon scattering, and 1% higher in the relaxation-time approximation.", "Our own correction for the longest sound waves, which phono3py's mesh samples poorly, gives 7% of the conductivity.", "The grains' walls are taken to scatter every phonon. The conductivity in grains includes 0.21 W/(m K) of tunnelling, which was calculated again with the walls' scattering added to the modes' widths. The values by axis within one grain include tunnelling.", "Tunnelling isn't calculated again for the mean values without four-phonon scattering and with one isotope of each element, but is held at 0.21 W/(m K).", "By the fitted force constants, the lowest optical mode at Γ is 93 cm⁻¹, moving the atoms mostly perpendicular to c, with 100% of its kinetic energy on Mn; and the lowest mode of the waves that double the cell, at A, is 58 cm⁻¹, moving the atoms mostly perpendicular to c, with 54% of its kinetic energy on Mn and 46% on Se. A mode can be low because its atoms are heavy, so these shares needn't show which atom is held most loosely.", "A separate calculation of its harmonic spectrum, by frozen waves, found no imaginary mode at its own wavevectors.", "The remaining notes are on the crystal's structure and ground state.", "The crystal lies 14 meV per atom above another structure of this formula, a measured one (COD 1010117) in space group F-43m.", "Without a U, the gap in r²SCAN of a compound with moments on an open d shell can be several times too narrow."]}, "run_times": {"this_property": ["Drawing of randomly displaced supercells: 1 s on 4 vCPUs (Intel Xeon).", "r²SCAN single point, 62 runs (spin-polarised): from 11 s (24 atoms, 15 k-points) to 57 s (32 atoms, 36 k-points) on 16 vCPUs (AMD EPYC), summing to 19 min.", "r²SCAN single point, 26 runs (spin-polarised): from 24 s (16 atoms, 3×3×3 k-mesh) to 38 s (24 atoms, 12 k-points) on 4 vCPUs (AMD EPYC), summing to 13 min.", "PBEsol+U single point, 2 runs (4 atoms, spin-polarised): 5 s (144 k-points) and 7 s (600 k-points) on 4 vCPUs (AMD EPYC).", "PBEsol+U relaxation (4 atoms, 144 k-points, spin-polarised, 5 steps): 9 s on 4 vCPUs (AMD EPYC).", "PBEsol+U single point with band energies, 4 runs (4 atoms, 600 k-points, spin-polarised): from 7 s (bands at 5 k-points) to 10 s (bands at 75 k-points) on 4 vCPUs (AMD EPYC), summing to 35 s.", "PBEsol+U DFPT permittivity and Born charges with their ground state (4 atoms, 245 k-points, 486-point k-mesh for the density and further k-points of its own for the field's response, spin-polarised): 57 s on 4 vCPUs (AMD EPYC).", "phono3py and FourPhonon, phonon Boltzmann transport with three-phonon scattering and randomly sampled four-phonon processes, after a fit of force constants to given forces (4 atoms, 3,971 three-phonon q-points): 5.2 min on 16 vCPUs (AMD EPYC).", "Together these used 7.6 vCPU-hours."]}}